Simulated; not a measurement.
{"formula": "W2MoS6", "space_group": "P3m1", "property": "piezoelectric response", "method": {"name": "r²SCAN+rVV10, from the Berry phases and stresses of strained cells, the Born charges and the vibrations at Γ, at 0 K, with the response to a field in r²SCAN", "program": "dft", "known_error": "In our tests of r²SCAN on three crystals like wurtzite, d₃₃ was 2 to 20% from the measured one, and a soft crystal's coefficients, or those whose electrons' and atoms' parts largely cancel, can be much further off."}, "notes": ["The coefficients are the independent ones of one domain, in Voigt's notation, with x along a and y in the plane of a and b. e is for a held strain, and d for a free crystal. Both change sign in the inverted crystal.", "The values leave out spin–orbit coupling."], "caution": "Some of these results are doubtful; see the notes after them.", "values": {"largest_longitudinal_e_C_per_m2": null, "largest_longitudinal_d_pC_per_N": null, "largest_shear_d_pC_per_N": null, "size_of_hydrostatic_d_pC_per_N": null, "largest_longitudinal_g_mV_m_per_N": null, "largest_thickness_coupling_k2_percent": null, "largest_shear_thickness_coupling_k2_percent": null, "largest_clamped_film_e31f_C_per_m2": null, "largest_harvesting_figure_GPa": null, "e_C_per_m2": null, "d_pC_per_N": null}, "structure": {"cell": {"a": 3.17, "c": 19.295}, "sites": [["W", "1a", 0, 0, 0], ["W", "1b", "1/3", "2/3", 0.3237], ["Mo", "1a", 0, 0, 0.6467], ["S", "1a", 0, 0, 0.2427], ["S", "1a", 0, 0, 0.4047], ["S", "1b", "1/3", "2/3", 0.081], ["S", "1b", "1/3", "2/3", 0.566], ["S", "1b", "1/3", "2/3", 0.7274], ["S", "1b", "1/3", "2/3", 0.919]], "relaxed_in": "r²SCAN+rVV10", "starting_structure": "a calculated one from the Alexandria database"}, "ground_state": {"method": "r²SCAN+rVV10", "program": "dft", "energy_above_hull_meV_per_atom": 8, "magnetic_order": "none"}, "notes_on_the_results": {"notes": ["No reliable coefficients were found. With the atoms free, the lowest eigenvalue of the elastic constants, which counts a shear's constant twice, is −359.6 GPa, and still −13.7 GPa with the vibrations and strains stiffened by their likely error, so in this method the structure is mechanically unstable. The lowest eigenvalue belongs to the strain ε₄, with x along a and y in the plane of a and b. What the strained cells gave in r²SCAN+rVV10 follows. Those numbers are for a cell that is held in this shape, and don't count as results. Elastic constants, with the atoms free and no field: C₁₁ = 241, C₁₂ = 57.4, C₁₃ = 8.1, C₃₃ = 42.7, C₄₄ = −180 and C₁₄ = −0.1 GPa. Piezoelectric stress coefficients, with x along a and y in the plane of a and b: e₁₅ = 0.01, e₂₂ = −0.17, e₃₁ = 0.00 and e₃₃ = 0.00 C/m².", "The lowest vibration at Γ, at 5 cm⁻¹, is too near zero to tell whether the crystal would distort.", "The remaining notes are on the crystal's structure and ground state.", "At its size, the gap in r²SCAN+rVV10 is typically 20 to 40% too narrow, by our tests, and can be under half the real one."]}, "run_times": {"this_property": ["r²SCAN+rVV10 finite-difference Γ-point phonons with their ground state (9 atoms, 144 k-points): 51 s on 16 vCPUs (AMD EPYC).", "r²SCAN DFPT permittivity and Born charges with their ground state (9 atoms, 144 k-points, further k-points of its own for the field's response): 28 s on 16 vCPUs (AMD EPYC).", "r²SCAN+rVV10 single point with Berry-phase polarisation, 5 runs (9 atoms, 242 k-points): 13 to 30 s each on 4 vCPUs (AMD EPYC), summing to 2.0 min.", "Together these used 29 vCPU-minutes."]}}